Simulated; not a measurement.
{"formula": "RbMg2Cd2As3", "space_group": "R-3m", "property": "Bader charges", "method": {"name": "r²SCAN+rVV10, with Bader's analysis of the density", "program": "our DFT code", "known_error": "In our tests on over 100 crystals, our DFT code's and VASP's mean charges of an element differed by 0.01 e in the median, and by about 0.3 e at most, in perchlorates, where our DFT code's match a calculation with all the electrons."}, "notes": ["Sites are numbered by element in the order of the structure's list, and are given only where an element's atoms differ by 0.05 e or more.", "A Bader charge is not an oxidation state: in a salt it's usually smaller, and in an alloy it also counts how the atoms share the space.", "Our own script averages the atoms' charges, and gives any maximum of the density on a bond between two like atoms of a non-metal or metalloid to those atoms."], "caution": "The crystal's structure or ground state is in some doubt; see the notes after the results.", "structure": {"cell": {"a": 4.438, "c": 36.682}, "sites": [["Rb", "3a", 0, 0, 0], ["Mg", "6c", 0, 0, 0.1974], ["Cd", "6c", 0, 0, 0.4143], ["As", "3b", 0, 0, 0.5], ["As", "6c", 0, 0, 0.2679]], "relaxed_in": "r²SCAN+rVV10", "starting_structure": "a calculated one, made by putting other elements into a structure from the Materials Project or the Crystallography Open Database and relaxing it with the learned potential PET-OMat"}, "values": {"mean_charges_e": {"Rb": 0.77, "Mg": 1.6, "Cd": 0.39, "As": -1.58}, "charges_of_unlike_sites_e": {"As1": -2.25, "As2": -1.25}, "mean_basin_volumes_Å3": {"Rb": 28.3, "Mg": 7.3, "Cd": 24.1, "As": 39.1}}, "ground_state": {"method": "r²SCAN+rVV10", "program": "our DFT code", "energy_above_hull_meV_per_atom": 0, "magnetic_order": "none"}, "notes_on_the_results": {"notes": ["The remaining notes are on the crystal's structure and ground state.", "At its size, the gap in r²SCAN+rVV10 is typically 20 to 40% too narrow, by our tests, and can be under half the real one."]}, "run_times": {"this_property": ["Our DFT code, r²SCAN+rVV10 single point with Bader charges (8 atoms, 196 k-points): 35 s on 4 vCPUs (Intel Xeon)."]}}